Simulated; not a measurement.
{"formula": "HoMg2Cu9", "space_group": "P6_3/mmc", "property": "Bader charges", "method": {"name": "r²SCAN, with Bader's analysis of the density", "program": "our DFT code", "known_error": "In our tests on ten compounds of lanthanides with 4f in the core, our DFT code's charge on the lanthanide was 0.03 to 0.08 e higher than VASP's, and no other element's differed by more."}, "notes": ["Sites are numbered by element in the order of the structure's list, and are given only where an element's atoms differ by 0.05 e or more.", "A Bader charge is not an oxidation state: in a salt it's usually smaller, and in an alloy it also counts how the atoms share the space.", "Our own script averages the atoms' charges, and gives any maximum of the density on a bond between two like atoms of a non-metal or metalloid to those atoms.", "Electrons between the atoms, as in an electride, count as an atom's unless the density has a maximum there.", "The remaining notes are on the crystal's structure and ground state.", "Ho is calculated as trivalent, with its 4f electrons held in the core, so their moment and levels are left out. Its PAW file is pslibrary's, regenerated with an added f projector that was set by agreement with VASP."], "values": {"mean_charges_e": {"Ho": 1.62, "Mg": 1.55, "Cu": -0.52}, "charges_of_unlike_sites_e": {"Cu1": -0.76, "Cu2": -0.35, "Cu3": -0.35, "Cu4": -0.55}, "mean_basin_volumes_Å3": {"Ho": 15.8, "Mg": 6.3, "Cu": 15.7}}, "structure": {"cell": {"a": 4.948, "c": 16.015}, "sites": [["Ho", "2c", "1/3", "2/3", 0.25], ["Mg", "4f", "1/3", "2/3", 0.0326], ["Cu", "2a", 0, 0, 0], ["Cu", "2b", 0, 0, 0.25], ["Cu", "2d", "1/3", "2/3", 0.75], ["Cu", "12k", 0.1678, 0.3356, 0.6236]], "relaxed_in": "r²SCAN", "starting_structure": "a calculated one from the Materials Project"}, "ground_state": {"method": "r²SCAN", "program": "our DFT code", "energy_above_hull_meV_per_atom": 0, "magnetic_order_without_4f_moments": "none"}, "run_times": {"this_property": ["Our DFT code, r²SCAN single point with Bader charges (24 atoms, 400 k-points): 62 s on 16 vCPUs (Intel Xeon)."]}}